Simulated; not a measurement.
{"formula": "BaF2", "space_group": "Fm-3m", "property": "relaxed structure and ground state", "method": {"name": "SCAN", "program": "VASP 6.6.1", "in_general": "The crystal is relaxed with density functional theory in VASP, a plane-wave PAW code, using SCAN, a meta-GGA functional, with spin. DFT starts from a learned potential's guess (PET-MAD or PET-OMat) where that lies near the starting structure, and from the starting structure too where the guess goes far. A few collinear magnetic orders are tried wherever a moment survives, and the relaxation keeps the starting symmetry unless such an order lowers it. All this is at 0 K, for perfectly ordered crystals, without zero-point energy, spin–orbit coupling, a Hubbard U or long-range dispersion forces. VASP gives the energies, forces and stresses, and our own optimiser moves the atoms and the cell, with the stress corrected for the finite cutoff."}, "values": {"volume_Å3_per_atom": 19.66, "density_g_per_cm3": 4.94, "formation_energy_eV_per_atom": -4.207, "band_gap_eV": 7.34, "least_direct_gap_eV": 7.44, "magnetic_order": "none"}, "structure": {"cell": {"a": 6.179}, "sites": [["Ba", "4a", 0, 0, 0], ["F", "8c", 0.25, 0.25, 0.25]], "relaxed_in": "SCAN", "starting_structure": "a measured one from the Crystallography Open Database", "before_relaxation": {"space_group": "Fm-3m", "cell": {"a": 6.2}, "sites": [["Ba", "4a", 0, 0, 0], ["F", "8c", 0.25, 0.25, 0.25]]}}, "measured": ["Measured at an unlisted temperature: a = 6.200 Å (Wyckoff, Crystal Structures, volume 1, 1963; COD 9009004). The relaxed volume is 1.0% smaller."], "notes_on_the_results": {"notes": ["Relaxed BaF₂: space group Fm-3m, 3 atoms in the primitive cell, 19.66 Å³ per atom, 4.94 g/cm³", "Neighbours: Ba has 8 F at 2.68 Å [BaF₈ cube]. F has 4 Ba at 2.68 Å.", "Formation energy: −4.207 eV per atom, from bcc Ba (space group Im-3m) and F₂ molecules.", "Magnetism: no moments survive from a start with parallel spins.", "Band gap (SCAN): 7.34 eV, indirect, from a point near k = (0.46, 0.46, 0) to Γ. The least direct gap is 7.44 eV, at Γ. Here k is in the reciprocal axes of the conventional cell."]}, "run_times": {"this_calculation": ["VASP, SCAN single point, 2 runs (3 atoms): 30 s (7×7×7 k-mesh) and 37 s (5×5×5 k-mesh, spin-polarised, light settings) on 4 vCPUs (AMD EPYC).", "The learned potential PET-OMat, finite-difference Hessian to precondition DFT's relaxation (3 atoms): 10 s on 4 vCPUs (AMD EPYC).", "VASP, SCAN relaxation (3 atoms, 5×5×5 k-mesh, 3 steps): 48 s on 4 vCPUs (AMD EPYC).", "VASP, SCAN single point with band energies (3 atoms, 6×6×6 k-mesh, bands at 57 k-points): 85 s on 4 vCPUs (AMD EPYC).", "Together these used 14 vCPU-minutes."]}}